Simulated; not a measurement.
{"formula": "V2(SO4)3", "space_group": "C2/c", "property": "band gap", "method": {"name": "HSE06, without phonons or spin–orbit coupling", "program": "dft", "known_error": "In our tests on seven magnetic oxides of Ti or V, HSE06's gap was 0.9 to 2.2 eV wider than the measured one."}, "notes": ["Excitations within a partly filled d shell can absorb light far below this gap.", "Coordinates of k are in the reciprocal axes of the conventional cell.", "The remaining notes are on the crystal's structure and ground state.", "r²SCAN+U can choose the wrong magnetic order, or give one to a crystal that really has none."], "caution": "The crystal's structure or ground state is in some doubt; see the notes after the results.", "values": {"band_gap_eV": 2.95, "gap_type": "direct", "valence_top_at": "zone-boundary point k = (1, 0, 0)", "conduction_bottom_at": "zone-boundary point k = (1, 0, 0)", "least_direct_gap_eV": 2.95, "sizes_of_the_largest_moments_within_atomic_spheres_μB": {"V": 1.54}}, "structure": {"cell": {"a": 12.728, "b": 7.934, "c": 8.643, "beta": 113.5}, "sites": [["V", "8f", 0.127, 0.2421, 0.0194], ["S", "4e", 0, 0.4408, 0.25], ["S", "8f", 0.1438, 0.135, 0.6644], ["O", "8f", 0.0198, 0.125, 0.6181], ["O", "8f", 0.0681, 0.3335, 0.1861], ["O", "8f", 0.0789, 0.4527, 0.8866], ["O", "8f", 0.1858, 0.0367, 0.1485], ["O", "8f", 0.1787, 0.2616, 0.5795], ["O", "8f", 0.2, 0.1682, 0.8584]], "relaxed_in": "r²SCAN+U (U = 1 eV on V)", "starting_structure": "a calculated one from the Alexandria database"}, "ground_state": {"method": "r²SCAN+U", "program": "dft", "energy_above_hull_meV_per_atom": 59, "band_gap_eV": 1.28, "magnetic_order": "ferromagnetic"}, "notes_on_the_results": {"notes": ["Both edges belong to the majority spin.", "The conduction bands are as low at a point near k = (0.67, 0, 0), to within 0.01 eV.", "The remaining notes are on the crystal's structure and ground state.", "The crystal lies 59 meV per atom above another structure of this formula, one from the Materials Project in space group P2_1/c."]}, "run_times": {"this_property": ["HSE06 single point with band energies (34 atoms, 3×3×3 k-mesh, bands at 5 k-points, spin-polarised): 1.8 min on 16 vCPUs (AMD EPYC)."]}}